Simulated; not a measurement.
{"material": "amorphous Hf₇₇Ba₂₃ oxide", "family": "amorphous high-κ oxides", "design": {"base": "Hf", "second": "Ba", "second_percent": 23, "third": null, "third_percent": 0, "fourth": null, "fourth_percent": 0, "nitrogen": 0}, "nominal_atomic_percent": {"Ba": 8.3, "Hf": 27.8, "O": 63.9}, "method": "One cell of this glass, which learned potentials quenched from the melt and DFT then relaxed. One cell's values scatter about the glass's. Springs kept the hot anions from pairing. So fast a quench leaves more disorder than a real glass has, and the composition may really crystallise or unmix. VASP then calculated the cells in r²SCAN+rVV10 at one k-point, without spin. A cell counts as relaxed if no force is over 0.15 eV/Å. A learned potential proposes how the ions follow a strain or a field, and directions in which it slides are pinned. That can leave one cell's modulus a fifth too high. The moduli are Voigt's averages, an upper bound. Neighbours are counted within 1.32 times the cation's usual distance to its three nearest anions, and their means are over the cations. The mean bond length averages each kind of bond's median. The formation energy is from the elements' crystals and molecules, whose runs had their own cutoff and k-meshes, with no correction. The electrons' responses are plain r²SCAN's. The spectrum is of independent electrons on a finer mesh, with the empty bands raised by HSE06's shift. Tauc's line is fitted where α is 30,000 to 200,000 per cm, and no gap is given where it ends well below the cells' lowest transitions. The index is at 633 nm, from ε∞ in a finite field, with that spectrum's dispersion.", "check_against_measurements": {"summary": "Against measurements on dense films and bulk glasses of oxides and oxynitrides, this method's mean error, and its root-mean-square error in a change, were: density 1% low and 5% (45 cases); Young's modulus 18% low and 21% (29 cases); index 1% high and 3% (34 cases); dielectric constant κ 3% low and 37% (76 cases); Tauc gap 13% low and 23% (31 cases, and 1 with no value). Over amorphous materials of all sorts, they were 1% high and 2% for 50 bond lengths, and 1% high and 13% for 53 coordination numbers. No formation energy or thermal conductivity was compared.", "properties": {"density": {"bar": "met", "least_change_taken_as_resolved": "12%"}, "Young's modulus": {"bar": "missed, with an error in a change of 21% (23% among films), against a bar of 11% and 64% for predicting no change", "least_change_taken_as_resolved": "26%"}, "refractive index": {"bar": "missed, with an error in a change of 4.1% among films, against a bar of 3.5% and 19% for predicting no change", "least_change_taken_as_resolved": "7%"}, "dielectric constant κ": {"bar": "missed, with an error in a change of 37% (45% among films), against a bar of 15% and 90% for predicting no change", "least_change_taken_as_resolved": "57%"}, "Tauc gap": {"bar": "missed, with an error in a change of 23%, against a bar of 9% and 39% for predicting no change", "least_change_taken_as_resolved": "26%"}, "mean bond length": {"bar": "missed, with an error in a change of 2.7% among films, against a bar of 2% and 22% for predicting no change", "least_change_taken_as_resolved": "4%"}, "mean coordination number": {"bar": "missed, with an error in a change of 13% (15% among films), against a bar of 10% and 69% for predicting no change", "least_change_taken_as_resolved": "17%"}}}, "atoms_in_the_cell": {"Ba": 8, "Hf": 28, "O": 64}, "density_g_per_cm3": 8.226, "youngs_modulus_gpa": 86.439, "mean_coordination": 6.472, "mean_bond_length_angstrom": 2.288, "formation_energy_ev_per_atom": -3.635, "static_dielectric_constant": 17.252, "refractive_index": 1.996, "tauc_gap_ev": 5.503, "bulk_modulus_gpa": 71.687, "shear_modulus_gpa": 33.27, "electronic_dielectric_constant": 3.873, "hse06_gap_between_levels_at_gamma_ev": 5.419, "failures": [], "structure_from_the_learned_potential": {"cubic_cell_side_angstrom": 11.326, "positions_angstrom": {"Ba": [[9.606, 8.634, 7.134], [1.544, 6.306, 5.996], [3.825, 1.572, 9.226], [3.84, 8.659, 3.847], [7.217, 10.355, 9.405], [5.834, 0.315, 1.646], [4.462, 3.839, 5.304], [9.375, 0.318, 1.719]], "Hf": [[4.529, 6.586, 7.972], [0.864, 7.879, 1.266], [5.082, 4.473, 11.211], [10.134, 6.68, 3.634], [1.885, 5.659, 10.081], [9.124, 7.989, 11.248], [9.042, 5.031, 0.738], [6.004, 10.842, 5.968], [3.197, 5.56, 2.244], [0.276, 1.576, 7.653], [1.602, 11.133, 1.187], [2.169, 0.563, 5.007], [7.565, 8.819, 3.646], [2.684, 2.549, 2.232], [10.587, 3.331, 5.263], [7.86, 3.484, 3.582], [6.208, 7.821, 0.622], [7.689, 2.686, 7.257], [3.081, 8.906, 10.554], [7.589, 2.505, 10.498], [7.499, 5.673, 5.957], [3.1, 9.895, 7.045], [0.353, 10.15, 9.689], [10.412, 4.67, 8.72], [0.169, 9.408, 3.994], [0.033, 2.365, 10.785], [7.509, 5.845, 9.097], [8.844, 0.463, 5.282]], "O": [[6.847, 1.513, 5.706], [9.579, 8.705, 3.192], [9.871, 9.18, 9.802], [2.113, 9.432, 8.652], [3.129, 2.03, 4.061], [11.04, 5.106, 4.539], [1.758, 9.706, 5.466], [3.766, 8.025, 6.75], [0.998, 1.866, 1.297], [6.967, 1.609, 8.725], [6.567, 4.81, 4.348], [9.081, 4.84, 2.756], [9.401, 2.079, 3.985], [2.31, 10.795, 10.628], [0.641, 1.836, 5.505], [9.375, 6.004, 10.229], [4.869, 6.302, 0.972], [10.893, 7.8, 5.216], [8.298, 3.893, 8.938], [4.102, 10.991, 5.186], [10.366, 10.626, 5.049], [3.629, 6.131, 4.019], [11.299, 3.791, 7.101], [2.652, 9.057, 1.25], [5.051, 9.148, 10.854], [0.269, 4.384, 10.53], [4.991, 10.6, 7.677], [1.444, 11.061, 3.313], [11.067, 11.022, 8.037], [7.404, 7.658, 10.082], [10.406, 6.798, 1.298], [7.927, 10.608, 6.701], [5.59, 2.563, 10.882], [2.294, 0.604, 7.085], [8.987, 5.935, 7.556], [3.375, 0.772, 1.469], [1.387, 1.961, 9.319], [9.451, 3.029, 0.304], [6.229, 9.045, 5.133], [8.666, 3.988, 5.646], [0.09, 9.715, 1.739], [7.68, 10.843, 3.801], [8.296, 7.035, 4.631], [7.25, 4.537, 11.228], [10.293, 2.462, 9.088], [3.538, 5.154, 7.255], [0.996, 7.522, 3.235], [7.857, 6.717, 1.163], [11.216, 0.222, 11.081], [3.296, 7.106, 9.54], [7.929, 9.317, 0.729], [4.189, 3.838, 1.725], [0.931, 8.308, 10.61], [7.755, 0.707, 11.208], [6.001, 8.668, 2.419], [5.551, 5.551, 9.52], [7.042, 2.402, 2.274], [3.256, 4.249, 10.341], [6.537, 6.82, 7.41], [1.818, 4.268, 2.728], [9.546, 1.792, 6.673], [2.034, 6.297, 0.697], [0.612, 5.998, 8.547], [6.44, 4.211, 7.024]]}}, "structure_relaxed_by_dft": {"cubic_cell_side_angstrom": 11.286, "positions_angstrom": {"Ba": [[9.575, 8.616, 7.084], [1.541, 6.313, 5.979], [3.805, 1.479, 9.292], [3.82, 8.573, 3.864], [7.201, 10.307, 9.345], [5.808, 0.285, 1.603], [4.411, 3.782, 5.365], [9.365, 0.374, 1.736]], "Hf": [[4.521, 6.568, 7.961], [0.885, 7.825, 1.259], [5.08, 4.437, 11.195], [10.051, 6.625, 3.614], [1.903, 5.612, 10.017], [9.105, 7.989, 0.016], [9.001, 5.008, 0.779], [5.997, 10.798, 5.885], [3.176, 5.531, 2.248], [0.276, 1.575, 7.615], [1.582, 11.086, 1.154], [2.142, 0.546, 4.976], [7.537, 8.785, 3.52], [2.663, 2.535, 2.202], [10.55, 3.334, 5.236], [7.774, 3.441, 3.622], [6.15, 7.778, 0.613], [7.682, 2.706, 7.232], [3.066, 8.877, 10.495], [7.595, 2.493, 10.459], [7.458, 5.686, 5.959], [3.103, 9.868, 7.007], [0.335, 10.089, 9.636], [10.383, 4.674, 8.702], [0.183, 9.353, 3.947], [0.026, 2.344, 10.741], [7.497, 5.849, 9.102], [8.824, 0.468, 5.255]], "O": [[6.843, 1.56, 5.639], [9.568, 8.654, 3.149], [9.799, 9.145, 9.793], [2.099, 9.379, 8.599], [3.101, 2.017, 4.032], [11.031, 5.099, 4.513], [1.748, 9.676, 5.444], [3.765, 7.993, 6.714], [0.953, 1.836, 1.306], [6.962, 1.612, 8.69], [6.496, 4.791, 4.384], [9.008, 4.804, 2.796], [9.363, 2.088, 3.975], [2.283, 10.758, 10.545], [0.634, 1.836, 5.468], [9.349, 5.995, 10.248], [4.84, 6.27, 0.995], [10.846, 7.763, 5.173], [8.304, 3.899, 8.904], [4.085, 10.949, 5.142], [10.348, 10.602, 4.992], [3.588, 6.015, 4.063], [11.247, 3.768, 7.093], [2.645, 9.038, 1.223], [5.039, 9.141, 10.784], [0.289, 4.36, 10.468], [4.996, 10.557, 7.611], [1.458, 10.992, 3.267], [11.017, 10.971, 7.983], [7.392, 7.658, 10.121], [10.384, 6.723, 1.349], [7.902, 10.59, 6.671], [5.598, 2.533, 10.859], [2.291, 0.607, 7.053], [8.961, 5.951, 7.554], [3.36, 0.808, 1.353], [1.387, 1.988, 9.273], [9.43, 3.027, 0.305], [6.232, 9.001, 5.059], [8.639, 4.019, 5.655], [0.067, 9.652, 1.692], [7.645, 10.81, 3.782], [8.231, 7.013, 4.575], [7.229, 4.542, 11.18], [10.218, 2.389, 9.071], [3.489, 5.128, 7.303], [1.107, 7.529, 3.224], [7.818, 6.717, 1.234], [11.175, 0.208, 11.023], [3.288, 7.084, 9.503], [7.895, 9.298, 0.864], [4.182, 3.817, 1.742], [0.924, 8.264, 10.563], [7.762, 0.689, 11.156], [5.89, 8.671, 2.375], [5.536, 5.589, 9.536], [7.049, 2.402, 2.219], [3.269, 4.196, 10.311], [6.527, 6.845, 7.415], [1.751, 4.25, 2.611], [9.517, 1.802, 6.638], [2.06, 6.275, 0.656], [0.605, 6.005, 8.505], [6.417, 4.241, 7.058]]}}, "run_times": ["melt and quench on the learned potential PET-MAD-S 1.6 (with VASP's single points, to correct its pressure), 6 runs (100 to 102 atoms): 3,721 to 7,865 s each on 4 vCPUs (AMD EPYC, Intel Xeon).", "r²SCAN+rVV10 relaxation in VASP, 6 runs (100 to 102 atoms): 605 to 1,178 s each on 16 vCPUs (AMD EPYC, Intel Xeon).", "r²SCAN response to a field in VASP, 4 runs (100 to 102 atoms): 967 to 2,583 s each on 16 vCPUs (AMD EPYC, Intel Xeon).", "r²SCAN+rVV10 force constants in VASP, 4 runs (100 to 102 atoms): 618 to 1,374 s each on 16 vCPUs (AMD EPYC).", "r²SCAN+rVV10 elastic constants in VASP, 6 runs (100 to 102 atoms): 931 to 1,847 s each on 16 vCPUs (AMD EPYC, Intel Xeon).", "HSE06 levels in VASP, 4 runs (100 to 102 atoms): 389 to 590 s each on 16 vCPUs (AMD EPYC).", "r²SCAN optical spectrum in VASP, 4 runs (100 to 102 atoms): 590 to 1,168 s each on 16 vCPUs (AMD EPYC, Intel Xeon)."]}